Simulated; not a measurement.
{"formula": "SmNiIn", "space_group": "P-62m", "property": "orbital make-up of the electronic states", "method": {"name": "r²SCAN, with Löwdin's projections of the states", "program": "our DFT code", "known_error": "In our tests on 61 crystals, our DFT code and VASP agreed within 0.05 eV on a centre and 1 point on a share nine times in ten, but another choice of orbitals often changes a share by 10 to 60% of itself, and typically moves a centre by 0.1 eV, or by 0.3 for an early metal's d and 0.7 for a metal's p."}, "notes": ["Our DFT code projects the states on free atoms' orbitals, made orthogonal by Löwdin's method, and our own script averages over energy, so counts and shares are approximate.", "A shell's centre is the mean energy of the middle 80% of its filled states, over all its element's atoms, and its marks are the means around their 10% and 90% points. Its count includes its share of the bonds, so a formally empty shell has one too.", "Energies are from the Fermi level, and states are counted down to −12 eV, or −17 for Sm 5d, In 5s and In 5p. A shell may have gaps between its marks, so its centre is a mean and needn't be a level. Weight in a distant band can pull a mark far out, and the centre too.", "Densities of states are of both spins, and are converged to about 5%, except beside narrow peaks and in dips. Those at the Fermi level are averaged over about 0.1 eV, so beside a steep edge they take in its tail.", "The rest of the states lies in shells that aren't named, such as most elements' outer s, or in no orbital, as between the atoms. Most metals' empty p shells aren't projected on, so their neighbours' counts and shares take in part of that weight.", "The d shell of Sm is wide enough to take in part of the neighbours' states, so its weight in the filled states and at the Fermi level can be too high.", "These states are calculated without spin–orbit coupling, which would split In 5p.", "The remaining notes are on the crystal's structure and ground state.", "Sm is calculated as trivalent, with its 4f electrons held in the core, so their moment and levels are left out. Its PAW file is pslibrary's, regenerated with an added f projector that was set by agreement with VASP."], "caution": "The crystal's structure or ground state is in some doubt; see the notes after the results.", "values": {"filled_shells": {"Sm 5d": {"electrons_per_atom": 2.3, "centre_eV": -2.06, "lower_mark_eV": -5.1, "upper_mark_eV": -0.3}, "Ni 3d": {"electrons_per_atom": 8.9, "centre_eV": -1.61, "lower_mark_eV": -2.3, "upper_mark_eV": -1.0}, "In 5s": {"electrons_per_atom": 1.1, "centre_eV": -5.81, "lower_mark_eV": -7.9, "upper_mark_eV": -2.5}, "In 5p": {"electrons_per_atom": 2.3, "centre_eV": -2.36, "lower_mark_eV": -5.5, "upper_mark_eV": -0.3}}, "states_at_the_fermi_level_per_eV_per_atom": 0.94, "mean_states_per_eV_per_atom_in_ranges_from_the_fermi_level": {"−1.5 to 0 eV": 1.18, "−0.3 to 0 eV": 0.78, "0 to 0.3 eV": 0.66, "0 to 1.5 eV": 0.51}, "shares_at_the_fermi_level_percent": {"Sm 5d": 38, "In 5p": 31, "Ni 3d": 21, "In 5s": 1, "the rest": 9}, "states_at_the_fermi_level_per_eV_per_atom_of_its_element": {"Sm 5d": 1.07, "Ni 3d": 0.6, "In 5s": 0.037, "In 5p": 0.87}}, "structure": {"cell": {"a": 7.445, "c": 3.89}, "sites": [["Sm", "3f", 0.4142, 0, 0], ["Ni", "1a", 0, 0, 0], ["Ni", "2d", "1/3", "2/3", 0.5], ["In", "3g", 0.7519, 0, 0.5]], "relaxed_in": "r²SCAN", "starting_structure": "a calculated one from the Materials Project"}, "ground_state": {"method": "r²SCAN", "program": "our DFT code", "energy_above_hull_meV_per_atom": 3, "magnetic_order_without_4f_moments": "none"}, "notes_on_the_results": {"notes": ["Within 1.5 eV of the Fermi level the density of states, per eV and atom and averaged over about 0.1 eV, is highest (4.02) at the lower end of that range. Within 1.5 eV of the Fermi level it is lowest (0.39) at +0.85 eV.", "The remaining notes are on the crystal's structure and ground state.", "Learned potentials relaxed some other structures of this formula and put them higher, and DFT didn't calculate them, so one may still be lower."]}, "run_times": {"this_property": ["Our DFT code, r²SCAN single point with density of states (9 atoms, 324 k-points, 1,700-point k-mesh for the density of states): 26 s on 16 vCPUs (AMD EPYC)."]}}